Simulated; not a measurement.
{"formula": "Mg31NiO32", "space_group": "Pm-3m", "property": "band gap and magnetic moments under pressure", "method": {"name": "r²SCAN+U (U = 2.4 eV on Ni), from cells of slightly less and more volume with the shape and atoms relaxed, at 0 K", "program": "dft", "known_error": "In our tests of r²SCAN on nine mostly stiff crystals without moments, the gap's dE/d ln V was on average 1.0 eV from the measured one and its dE/dP 7 meV per GPa, though a soft crystal's error per GPa can be many times that, and those tests say nothing of a magnet's slopes."}, "notes": ["The remaining notes are on the crystal's structure and ground state.", "In our tests on oxides of divalent Mn or Ni, the gap in r²SCAN with a U was mostly too narrow, by up to 1.8 eV.", "r²SCAN+U can choose the wrong magnetic order, or give one to a crystal that really has none."], "caution": "The crystal's structure or ground state is in some doubt; see the notes after the results.", "values": {"gap_slope_with_pressure_meV_per_GPa": 10.9, "gap_slope_with_log_volume_eV": -1.83, "least_direct_gap_slope_with_log_volume_eV": null, "log_moment_slope_with_log_volume": null, "hydrostatic_bulk_modulus_GPa": 168}, "structure": {"cell": {"a": 8.407}, "sites": [["Mg", "1a", 0, 0, 0], ["Mg", "3c", 0, 0.5, 0.5], ["Mg", "3d", 0.5, 0, 0], ["Mg", "12i", 0, 0.2501, 0.2501], ["Mg", "12j", 0.5, 0.2505, 0.2505], ["Ni", "1b", 0.5, 0.5, 0.5], ["O", "6e", 0.25, 0, 0], ["O", "6f", 0.2488, 0.5, 0.5], ["O", "8g", 0.2502, 0.2502, 0.2502], ["O", "12h", 0.2502, 0.5, 0]], "relaxed_in": "r²SCAN+U (U = 2.4 eV on Ni)", "starting_structure": "a guess, made by putting other elements into another crystal's structure, and relaxing or resizing it with learned potentials"}, "ground_state": {"method": "r²SCAN+U", "program": "dft", "energy_above_hull_meV_per_atom": 1, "band_gap_eV": 4.41, "magnetic_order": "ferromagnetic", "kind_of_order_is_decided_in_this_method": false}, "notes_on_the_results": {"notes": ["With 2% less and more volume (steps of 0.02 in ln V), and the shape and atoms relaxed, in the same magnetic order, the pressure changes by +3.50 and −3.23 GPa, which is a bulk modulus of 168 GPa.", "The r²SCAN+U gap changes by +35 meV when squeezed and by −38 meV when stretched, so dE/d ln V is −1.83 eV and dE/dP is 10.9 meV per GPa.", "The least direct gap is given no slope, since the cell folds the bands of a smaller one.", "The moments are too weak for a slope, at 0.033 μB per atom. From the squeezed cell to the stretched one, the integral of the spin density's size is 0.033, 0.033 and 0.033 μB per atom.", "The remaining notes are on the crystal's structure and ground state.", "The magnetic order is undecided, since the lowest states are too close to rank with confidence. The spins lie 8.4 Å or more apart and hardly couple, so they would be paramagnetic at all but the lowest temperatures."]}, "run_times": {"this_property": ["r²SCAN+U relaxation in a fixed cell, 3 runs (64 atoms, 5×5×5 k-mesh, spin-polarised): from 32 s (1 step) to 59 s (3 steps) on 16 vCPUs (AMD EPYC), summing to 2.3 min.", "r²SCAN+U single point with band energies, 3 runs (64 atoms, 5×5×5 k-mesh, bands at 7 k-points, spin-polarised): 26 to 31 s each on 16 vCPUs (AMD EPYC), summing to 86 s.", "Together these used 60 vCPU-minutes."]}}